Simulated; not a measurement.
{"layers_of": "H", "formula": "H", "series": "Only the coverage changes.", "face": "CoSi(100)", "about": "Part of a network of reactions for the thermal atomic layer deposition of CoSi on itself. The slab was cut from the crystal at rev-vdW-DF2's lattice (a = 4.419 Å), and is 7.5 Å thick, with its lowest 50% of atoms held and Co and Si outermost. In rev-vdW-DF2 it had the lowest surface energy, by only 1 to 3%, of 29 endings of 6 low-index faces that aren't polar, each in its smallest cell, at chemical potentials midway between those of the film's equilibria with its two neighbouring solids. In rev-vdW-DF2's tests of this slab with Cl, CO and an adatom, a finer k-mesh than the energies' moved an energy of adsorption by up to 0.008 eV (0.5%), a wider cell (where the site was the same) by 0.005 eV (0.3%), and more held layers by 0.01 eV (0.7%), where the percentages are of those energies' mean size. The clean slab has no moment in rev-vdW-DF2, but r²SCAN+rVV10 has a magnetic state that is 20 meV an atom lower, which isn't used.", "method": "Plane-wave PAW DFT in our DFT code. rev-vdW-DF2 made the structures and vibrations, from starts that learned potentials proposed, and r²SCAN+rVV10, optB88-vdW and RPBE are single points on those structures. optB88-vdW is close kin to rev-vdW-DF2, so their agreement shows little. RPBE has no dispersion, so it binds large fragments too weakly, to the slab and to each other. A star marks what is adsorbed. Energies are electronic, with no zero-point energy unless they say so. PET-MAD ran with D3 dispersion. The slab is Co48Si48, with its lowest 48 atoms held, in a cell of 1.17 nm² by 22.5 Å, with a dipole correction. Its k-mesh is 2×2 shifted for structures and 3×3 for energies, which are extrapolated from a Gaussian smearing of 0.2 eV. Each energy had a search for lower electronic states. rev-vdW-DF2's also tested for a magnet, and the other methods have spin only where it found one. Each layer is the lowest that was found with every copy whole and touching the slab, and with no atom of the slab over about 1.8 Å from its site. It has to repeat with the cell, so an order that doesn't fit is missed. Copies may not come within bonding distance, of about 1.25 single bonds, except by metal, Si or B atoms, or as bare P. Nothing here tests a layer against breaking up, or against a compound of the film.", "known_errors": ["Against 9 binding energies of H, O and small molecules on Ru, Rh and Ir, derived from measurements, the mean absolute error was 0.33 eV (29% of the mean size) in rev-vdW-DF2, 0.49 (43%) in r²SCAN+rVV10, 0.33 (29%) in optB88-vdW and 0.29 (25%) in RPBE. In rev-vdW-DF2, all of them were too strong. RPBE's error is mostly that of NH₃ and two alkanes, which it binds too weakly or not at all. In rev-vdW-DF2, 7 differences between them of over 0.2 eV (0.61 on average) were 25% off, and 100% had the right sign. So rev-vdW-DF2 missed our pass mark (0.2 eV and 25%, with differences under 50% off and 85% right in sign). Trends between faces are barely tested. No measured case had a halogen, a precursor or a large ligand, or was on Mo or a compound.", "Against the 7 densest layers seen in vacuum on Ru and Rh, the mean absolute error was 0.10 of a layer (17% of the mean size) in rev-vdW-DF2, 0.14 (23%) in r²SCAN+rVV10, 0.10 (17%) in optB88-vdW and 0.08 (14%) in RPBE. Ours end where one more molecule binds by under 30 kT, partly at assumed temperatures, and Cl's and Br's were 56% and 31% too dense in rev-vdW-DF2, though slow sticking may limit the measured ones. Against 2 measured falls of binding with coverage on Ru, the mean absolute error was 0.18 eV (41% of the mean size) in rev-vdW-DF2, 0.15 (34%) in r²SCAN+rVV10, 0.18 (40%) in optB88-vdW and 0.07 (16%) in RPBE. So rev-vdW-DF2 met our pass mark (20% in the layers, and 0.2 eV and 50% in the falls). No measured case was of a large ligand, or on Mo or a compound.", "For 42 random fragments and faces, a search twice as long from another seed differed by 0.010 eV a copy on average over 216 counts (4% of their mean change with coverage), and 0.24 at worst, where no atom of the slab had moved by over 0.8 Å. Where one had, it was 0.037 eV a copy on average over 69 counts (11% of their mean change with coverage), and 0.23 at worst.", "In 54 random cases with no spin in the narrower cells, VASP's r²SCAN+rVV10 gave the changes in a copy's mean energy with coverage within 0.011 eV of this program's on average (2.4% of their mean size), and 0.05 eV at worst."], "search": "At each count the learned potential PET-MAD began 64 to 80 relaxations, of ordered and random arrangements and of changes to the lowest. Another learned potential also ranked the lowest, with short anneals. DFT relaxed up to 5 of each count, and a lower one may exist.", "reaction": "½ H2(g) → H*", "how_to_read": "A further copy's energy is the mean for those added since the row before. Structures have z from the clean slab's highest atom. Only the last listed copy vibrates, with everything else still, and it needn't be a typical one.", "clean_face_in_rev-vdW-DF2": {"sides_Å": [[12.5, 0.0], [-3.12, 9.37]], "repeats_of_its_smallest_cell": 6, "work_function_eV": 4.79, "highest_atoms_Å": "Si 7.82 3.70 -2.17; Si 10.94 0.57 -2.17; Si 1.57 3.70 -2.17; Si 4.69 0.57 -2.17; Si 4.69 6.82 -2.17; Si -1.56 6.82 -2.17; Co 5.61 4.66 -2.16; Co 8.74 1.54 -2.16; Co -0.64 4.66 -2.16; Co 2.48 1.54 -2.16; Co 2.48 7.79 -2.16; Co 8.73 7.79 -2.16; Co 4.73 2.49 -0.87; Co 4.74 8.74 -0.87; Co 10.98 2.49 -0.86; Co -1.52 8.74 -0.87; Co 1.61 5.62 -0.87; Co 7.86 5.61 -0.87; Si 6.86 1.55 -0.64; Si 6.86 7.79 -0.64; Si 0.61 1.55 -0.64; Si 0.61 7.80 -0.64; Si 3.73 4.67 -0.64; Si 9.98 4.67 -0.64; Si 6.35 4.07 0.00; Si 9.47 0.95 0.00; Si 0.10 4.08 0.00; Si 3.22 0.95 0.00; Si 3.22 7.20 0.00; Si 9.47 7.20 0.00; Co 8.46 3.07 -0.07; Co 8.46 9.32 -0.07; Co 2.21 3.08 -0.07; Co 2.21 9.33 -0.07; Co 5.34 6.20 -0.07; Co -0.91 6.20 -0.07"}, "layers": [{"copies": 1, "per_nm²": 0.9, "each_further_copy_eV": {"rev-vdW-DF2": -0.22, "r²SCAN+rVV10": -0.28, "optB88-vdW": -0.19, "RPBE": -0.12, "range": "0.16 eV, 79% of their mean size (0.09 eV without RPBE)", "signs": "agree"}, "in_rev-vdW-DF2": {"copies_by_their_bonds": {"H to 1 Co and 1 Si": 1}, "bonds_to_the_slab_Å": {"H–Co": "1.64", "H–Si": "1.73"}, "mean_bader_charge_e": -0.46, "work_function_eV": 4.83, "largest_move_of_a_slab_atom_Å": 0.08, "the_last_copy's_wavenumbers_cm-1": "495 885 1391", "structure_Å": "H 2.45 8.22 1.20"}}, {"copies": 3, "per_nm²": 2.6, "each_further_copy_eV": {"rev-vdW-DF2": -0.21, "r²SCAN+rVV10": -0.28, "optB88-vdW": -0.18, "RPBE": -0.1, "range": "0.18 eV, 94% of their mean size (0.10 eV without RPBE)", "signs": "agree"}, "mean_of_all_copies_eV": {"rev-vdW-DF2": -0.21, "r²SCAN+rVV10": -0.28, "optB88-vdW": -0.19, "RPBE": -0.11}, "in_rev-vdW-DF2": {"copies_by_their_bonds": {"H to 1 Co and 1 Si": 3}, "bonds_to_the_slab_Å": {"H–Co": "1.56 to 1.67", "H–Si": "1.69 to 1.85"}, "to_the_nearest_other_copy_Å": "2.53 to 4.48", "mean_bader_charge_e": -0.43, "work_function_eV": 4.93, "largest_move_of_a_slab_atom_Å": 0.09, "the_last_copy's_wavenumbers_cm-1": "495 903 1388", "structure_Å": "H -1.75 6.58 1.26; H 8.79 8.18 1.22; H 2.42 8.21 1.18"}}, {"copies": 6, "per_nm²": 5.1, "each_further_copy_eV": {"rev-vdW-DF2": -0.23, "r²SCAN+rVV10": -0.32, "optB88-vdW": -0.2, "RPBE": -0.12, "range": "0.20 eV, 92% of their mean size (0.12 eV without RPBE)", "signs": "agree"}, "mean_of_all_copies_eV": {"rev-vdW-DF2": -0.22, "r²SCAN+rVV10": -0.3, "optB88-vdW": -0.19, "RPBE": -0.11}, "in_rev-vdW-DF2": {"copies_by_their_bonds": {"H to 1 Co and 1 Si": 5, "H to 1 Co": 1}, "bonds_to_the_slab_Å": {"H–Co": "1.48 to 1.68", "H–Si": "1.69 to 1.86"}, "to_the_nearest_other_copy_Å": "1.80 to 4.35", "mean_bader_charge_e": -0.37, "work_function_eV": 5.0, "largest_move_of_a_slab_atom_Å": 0.13, "the_last_copy_is_bonded": "H to 1 Co and 1 Si", "the_last_copy's_wavenumbers_cm-1": "468 758 1618", "structure_Å": "H 8.77 1.92 1.22; H 2.50 1.92 1.20; H 4.50 0.34 1.27; H 11.41 0.66 1.35; H 5.51 5.07 1.20; H 8.70 8.29 1.20"}}, {"copies": 9, "per_nm²": 7.7, "each_further_copy_eV": {"rev-vdW-DF2": -0.33, "r²SCAN+rVV10": -0.46, "optB88-vdW": -0.28, "RPBE": -0.19, "range": "0.27 eV, 86% of their mean size (0.18 eV without RPBE)", "signs": "agree"}, "mean_of_all_copies_eV": {"rev-vdW-DF2": -0.26, "r²SCAN+rVV10": -0.35, "optB88-vdW": -0.22, "RPBE": -0.14}, "in_rev-vdW-DF2": {"copies_by_their_bonds": {"H to 1 Co and 1 Si": 5, "H to 1 Co": 4}, "bonds_to_the_slab_Å": {"H–Co": "1.48 to 1.67", "H–Si": "1.69 to 1.81"}, "to_the_nearest_other_copy_Å": "1.79 to 3.07", "mean_bader_charge_e": -0.28, "work_function_eV": 4.93, "largest_move_of_a_slab_atom_Å": 0.14, "the_last_copy_is_bonded": "H to 1 Co and 1 Si", "the_last_copy's_wavenumbers_cm-1": "499 823 1547", "structure_Å": "H 2.18 3.81 1.34; H 5.31 0.68 1.34; H 2.48 8.21 1.19; H -0.63 5.02 1.21; H 5.44 6.98 1.31; H 8.66 2.03 1.19; H 2.50 1.98 1.20; H 8.43 3.79 1.34; H 5.60 5.10 1.19"}}, {"copies": 12, "per_nm²": 10.2, "each_further_copy_eV": {"rev-vdW-DF2": -0.27, "r²SCAN+rVV10": -0.38, "optB88-vdW": -0.23, "RPBE": -0.14, "range": "0.24 eV, 94% of their mean size (0.15 eV without RPBE)", "signs": "agree"}, "mean_of_all_copies_eV": {"rev-vdW-DF2": -0.26, "r²SCAN+rVV10": -0.36, "optB88-vdW": -0.22, "RPBE": -0.14}, "in_rev-vdW-DF2": {"copies_by_their_bonds": {"H to 1 Co": 6, "H to 1 Co and 1 Si": 6}, "bonds_to_the_slab_Å": {"H–Co": "1.48 to 1.59", "H–Si": "1.76"}, "to_the_nearest_other_copy_Å": "1.87 to 1.88", "mean_bader_charge_e": -0.25, "work_function_eV": 4.95, "largest_move_of_a_slab_atom_Å": 0.13, "the_last_copy_is_bonded": "H to 1 Co and 1 Si", "the_last_copy's_wavenumbers_cm-1": "493 796 1550", "structure_Å": "H 2.32 3.82 1.32; H 5.44 0.70 1.32; H -0.80 6.95 1.32; H 2.45 8.21 1.19; H -0.68 5.08 1.19; H 5.44 6.95 1.32; H 11.70 0.70 1.32; H 8.70 1.96 1.19; H 8.70 8.21 1.19; H 2.45 1.96 1.19; H 8.57 3.82 1.32; H 5.57 5.08 1.19"}}, {"copies": 15, "per_nm²": 12.8, "each_further_copy_eV": {"rev-vdW-DF2": -0.05, "r²SCAN+rVV10": -0.12, "optB88-vdW": 0.0, "RPBE": 0.1, "range": "0.22 eV, of values near zero (0.12 eV without RPBE)", "signs": "differ, but only by RPBE's"}, "mean_of_all_copies_eV": {"rev-vdW-DF2": -0.22, "r²SCAN+rVV10": -0.31, "optB88-vdW": -0.18, "RPBE": -0.09}, "in_rev-vdW-DF2": {"copies_by_their_bonds": {"H to 1 Co and 1 Si": 12, "H to 1 Co": 3}, "bonds_to_the_slab_Å": {"H–Co": "1.49 to 1.61", "H–Si": "1.72 to 1.79"}, "to_the_nearest_other_copy_Å": "1.94 to 2.31", "mean_bader_charge_e": -0.35, "work_function_eV": 4.77, "largest_move_of_a_slab_atom_Å": 0.16, "the_last_copy_is_bonded": "H to 1 Co and 1 Si", "the_last_copy's_wavenumbers_cm-1": "682 878 1538", "structure_Å": "H 8.84 8.20 1.21; H 2.44 8.26 1.20; H 5.72 5.08 1.21; H 4.40 6.58 1.24; H 5.43 0.82 1.24; H -0.69 5.14 1.20; H -0.82 7.07 1.24; H 8.56 3.95 1.24; H 1.28 3.46 1.24; H 8.69 2.01 1.20; H 10.65 0.33 1.24; H 2.59 1.95 1.21; H 2.01 6.06 0.66; H 5.13 9.19 0.66; H 11.38 2.94 0.66"}}, {"copies": 18, "per_nm²": 15.4, "each_further_copy_eV": {"rev-vdW-DF2": 0.07, "r²SCAN+rVV10": -0.02, "optB88-vdW": 0.11, "RPBE": 0.21, "range": "0.23 eV, 224% of their mean size (0.13 eV without RPBE)", "signs": "too near zero to tell"}, "mean_of_all_copies_eV": {"rev-vdW-DF2": -0.17, "r²SCAN+rVV10": -0.27, "optB88-vdW": -0.13, "RPBE": -0.04}, "in_rev-vdW-DF2": {"copies_by_their_bonds": {"H to 1 Co and 1 Si": 16, "H to 1 Co": 2}, "bonds_to_the_slab_Å": {"H–Co": "1.48 to 1.63", "H–Si": "1.67 to 1.83"}, "to_the_nearest_other_copy_Å": "1.84 to 2.32", "mean_bader_charge_e": -0.37, "work_function_eV": 4.63, "largest_move_of_a_slab_atom_Å": 0.18, "the_last_copy_is_bonded": "H to 1 Co", "the_last_copy's_wavenumbers_cm-1": "289 575 1940", "structure_Å": "H 8.30 6.07 0.63; H 11.36 2.92 0.65; H 5.65 5.02 1.19; H -0.60 5.09 1.19; H 5.10 9.23 0.63; H 6.26 7.12 0.91; H -1.79 6.62 1.23; H 4.60 0.54 1.24; H 8.75 8.24 1.20; H -1.80 0.42 1.23; H 1.34 3.50 1.23; H 4.32 6.55 1.23; H 2.55 1.98 1.19; H -1.15 9.18 0.65; H 1.98 6.04 0.66; H 2.46 8.24 1.19; H 8.68 2.01 1.18; H 8.50 3.85 1.28"}}, {"copies": 21, "per_nm²": 17.9, "each_further_copy_eV": {"rev-vdW-DF2": 0.0, "r²SCAN+rVV10": -0.08, "optB88-vdW": 0.04, "RPBE": 0.14, "range": "0.22 eV, of values near zero (0.12 eV without RPBE)", "signs": "differ"}, "mean_of_all_copies_eV": {"rev-vdW-DF2": -0.15, "r²SCAN+rVV10": -0.24, "optB88-vdW": -0.11, "RPBE": -0.02}, "in_rev-vdW-DF2": {"copies_by_their_bonds": {"H to 1 Co and 1 Si": 21}, "bonds_to_the_slab_Å": {"H–Co": "1.53 to 1.64", "H–Si": "1.68 to 1.85"}, "to_the_nearest_other_copy_Å": "1.92 to 2.31", "mean_bader_charge_e": -0.38, "work_function_eV": 4.51, "largest_move_of_a_slab_atom_Å": 0.18, "the_last_copy's_wavenumbers_cm-1": "670 736 1684", "structure_Å": "H 5.09 9.22 0.64; H 10.56 0.32 1.24; H 11.35 2.97 0.62; H 5.11 2.95 0.64; H 8.27 6.03 0.63; H 8.74 8.20 1.21; H -0.61 5.07 1.19; H 2.50 8.25 1.20; H 5.65 5.08 1.20; H 4.49 0.44 1.23; H -1.92 6.54 1.23; H 1.39 3.57 1.24; H -1.09 9.20 0.62; H 2.51 1.99 1.19; H 4.33 6.56 1.23; H 2.03 6.04 0.64; H 7.60 3.55 1.23; H 8.74 2.01 1.19; H 6.26 7.15 0.88; H -0.02 0.88 0.89; H 0.00 7.12 0.88"}}, {"copies": 24, "per_nm²": 20.5, "each_further_copy_eV": {"rev-vdW-DF2": 0.0, "r²SCAN+rVV10": -0.07, "optB88-vdW": 0.05, "RPBE": 0.15, "range": "0.22 eV, of values near zero (0.12 eV without RPBE)", "signs": "differ"}, "mean_of_all_copies_eV": {"rev-vdW-DF2": -0.13, "r²SCAN+rVV10": -0.22, "optB88-vdW": -0.09, "RPBE": 0.01}, "in_rev-vdW-DF2": {"copies_by_their_bonds": {"H to 1 Co and 1 Si": 24}, "bonds_to_the_slab_Å": {"H–Co": "1.54 to 1.63", "H–Si": "1.68 to 1.82"}, "to_the_nearest_other_copy_Å": "1.96 to 2.28", "mean_bader_charge_e": -0.38, "work_function_eV": 4.4, "largest_move_of_a_slab_atom_Å": 0.17, "the_last_copy's_wavenumbers_cm-1": "676 747 1668", "structure_Å": "H 5.15 9.21 0.61; H 10.58 0.33 1.24; H 11.40 2.96 0.61; H 5.15 2.96 0.61; H 8.28 6.09 0.61; H 8.76 8.23 1.21; H -0.62 5.11 1.21; H 2.51 8.23 1.21; H 5.63 5.11 1.21; H 4.33 0.33 1.24; H -1.92 6.58 1.24; H 1.21 3.46 1.24; H -1.10 9.21 0.61; H 2.51 1.98 1.21; H 4.33 6.58 1.24; H 2.03 6.09 0.61; H 9.39 4.03 0.87; H 8.76 1.98 1.21; H 6.27 7.15 0.87; H 0.02 0.90 0.87; H 0.02 7.15 0.87; H 7.46 3.46 1.24; H 3.14 4.02 0.87; H 6.27 0.90 0.87"}}, {"copies": 28, "per_nm²": 23.9, "mean_of_all_copies_eV": {"rev-vdW-DF2": -0.01, "r²SCAN+rVV10": -0.08, "optB88-vdW": 0.03, "RPBE": 0.12}, "in_rev-vdW-DF2": {"copies_by_their_bonds": {"H to 1 Co and 1 Si": 23, "H to 1 Si": 2, "H to 3 Co": 2, "H to 2 Co": 1}, "bonds_to_the_slab_Å": {"H–Co": "1.49 to 1.74", "H–Si": "1.50 to 1.83"}, "to_the_nearest_other_copy_Å": "1.57 to 2.44", "copies_under_a_slab_atom": 3, "mean_bader_charge_e": -0.37, "work_function_eV": 4.37, "largest_move_of_a_slab_atom_Å": 1.32, "the_last_copy_is_bonded": "H to 1 Co and 1 Si", "the_last_copy's_wavenumbers_cm-1": "619 1055 1579", "structure_Å": "H 1.27 3.46 1.27; H 2.13 6.15 0.64; H 5.78 3.49 1.51; H 5.18 5.37 1.33; H 5.68 3.54 -0.76; H 4.44 6.79 1.36; H 2.90 6.24 -1.67; H 4.31 0.39 1.26; H -0.56 5.10 1.23; H 6.16 1.03 0.92; H -1.12 9.18 0.61; H 11.48 2.95 0.63; H 0.05 0.94 0.86; H 6.32 7.22 0.92; H 7.29 5.11 2.45; H 0.11 7.13 0.87; H 2.51 8.35 1.30; H 7.89 3.16 1.50; H 8.41 6.15 0.67; H -1.83 6.59 1.32; H 8.85 1.95 1.23; H 9.58 3.94 0.92; H 5.12 9.25 0.61; H 9.06 6.23 -1.64; H 10.59 0.37 1.26; H 8.78 8.30 1.30; H 3.27 3.86 1.00; H 2.48 1.94 1.22"}}], "denser_layers": "The search stopped at our limit of 24 copies a nm². The last rows may lie past any real saturation.", "unevenness": "In rev-vdW-DF2 these counts lie above patches of a thinner and a denser layer: 3 (0.14 eV a cell), 6 (0.22 eV a cell). Either the copies gather into islands, or the denser layer rebuilds the face, or the cell or the search missed a lower arrangement.", "whether_the_methods_agree_on_further_copies": {"margin_eV": 0.05, "on_each_member's_sign": {"agree": 5, "disagree": 3, "too_close_to_tell": 1}, "on_each_pair's_order": {"agree": 25, "disagree": 0, "too_close_to_tell": 11}}, "doubts": ["Some of these results are doubtful; see the notes after them."], "notes_on_the_results": {"doubts": ["With 28 in the cell, atoms of the slab move by up to 1.3 Å, which the listed structures don't show. So those energies include a lifting of atoms or a rebuilding of the face, which wasn't searched for itself. They can lie several eV a cell above the lowest, so no further copy's energy is listed between such a row and the next."]}, "run_times": ["a search for a fragment's layers with the learned potential PET-MAD (124 atoms): 2,853 s on 16 vCPUs (AMD EPYC).", "anneals by molecular dynamics, and relaxations with a learned potential, and not DFT, 10 runs (97 to 124 atoms): 61 to 168 s each on one shared H100.", "relaxations with a learned potential, and not DFT, 10 runs (97 to 124 atoms): 1 to 2 s each on one shared H100.", "rev-vdW-DF2 relaxation of a slab in our DFT code, 43 runs (96 to 124 atoms): 26 to 258 s each on 16 vCPUs (AMD EPYC, Intel Xeon).", "rev-vdW-DF2 single point on a slab in our DFT code, with a search for lower electronic states, 12 runs (96 to 124 atoms): 20 to 733 s each on 16 vCPUs (AMD EPYC).", "r²SCAN+rVV10 single point on a slab in our DFT code, with a search for lower electronic states, 11 runs (96 to 124 atoms): 140 to 278 s each on 16 vCPUs (AMD EPYC).", "optB88-vdW single point on a slab in our DFT code, with a search for lower electronic states, 11 runs (96 to 124 atoms): 38 to 79 s each on 16 vCPUs (AMD EPYC).", "RPBE single point on a slab in our DFT code, with a search for lower electronic states, 11 runs (96 to 124 atoms): 33 to 56 s each on 16 vCPUs (AMD EPYC).", "rev-vdW-DF2 force constants of an adsorbate by finite differences in our DFT code, 10 runs (97 to 124 atoms): 97 to 158 s each on 16 vCPUs (AMD EPYC)."]}